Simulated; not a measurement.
{"formula": "CaAlF5", "space_group": "C2/c", "property": "band gap", "method": {"name": "HSE06, without phonons or spin–orbit coupling, but for the values that name the coupling", "program": "dft", "known_error": "In our tests on 19 halides to which it gave over 6 eV, HSE06 was 2 eV narrower than the measured gap on average."}, "values": {"band_gap_eV": 9.63, "gap_type": "direct", "valence_top_at": "Γ", "conduction_bottom_at": "Γ", "least_direct_gap_eV": 9.63, "band_gap_with_spin_orbit_eV": 9.63}, "structure": {"cell": {"a": 8.721, "b": 6.31, "c": 7.324, "beta": 114.95}, "sites": [["Ca", "4e", 0, 0.4552, 0.25], ["Al", "4a", 0, 0, 0], ["F", "4e", 0, 0.0601, 0.25], ["F", "8f", 0.0125, 0.2836, 0.9725], ["F", "8f", 0.2219, 0.019, 0.6139]], "relaxed_in": "r²SCAN", "starting_structure": "a measured one from the Crystallography Open Database"}, "ground_state": {"method": "r²SCAN", "program": "dft", "energy_above_hull_meV_per_atom": 5, "band_gap_eV": 8.21, "magnetic_order": "none"}, "notes_on_the_results": {"notes": ["Spin–orbit coupling doesn't change the gap in r²SCAN on this structure, and so is taken not to change HSE06's."]}, "run_times": {"this_property": ["HSE06 single point with band energies (14 atoms, 32 k-points, bands at 2 k-points): 63 s on 16 vCPUs (Intel Xeon).", "r²SCAN+SOC single point with band energies (14 atoms, 60 k-points, with a search for the band edges): 1.9 min on 16 vCPUs (Intel Xeon).", "Together these used 48 vCPU-minutes.", "Of these, the runs added for a study of the band edges with spin–orbit coupling used 31 vCPU-minutes."]}}